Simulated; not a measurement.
{"formula": "MgTi4Zn5", "space_group": "P4/mmm", "property": "magnetic ground state among collinear orders", "method": {"name": "r²SCAN", "program": "dft", "known_error": "On metals with no moment on V to Ni or in an f shell in our tests, it told rightly whether a magnet has a net moment or is an antiferromagnet in 4 of 7, gave moments to 7 of 18 that have no magnetic order, and made weak magnets' moments several times too large. Its competing phases and elements may have used any of our builds. Put on one zero, their energies agreed within 0.13 meV per atom in nine of ten, but about one magnetic run in fifty ended in another state."}, "notes": ["The moments are spins alone, and a site's is that within a sphere whose radius is about 0.4 of its atom's shortest bond.", "A label such as Ti1 counts that element's sites, in the structure's order.", "r²SCAN can give a metal moments that are too large, or that the real one lacks, and can choose the wrong order."], "caution": "Some of these results are doubtful; see the notes after them.", "values": {"magnetic_order": "antiferromagnetic", "kind_of_order_is_decided_in_this_method": false, "net_moment_μB_per_formula_unit": 0.0, "site_moments_μB": {"Ti1": [0.77, -0.77], "Ti2": [0.76, -0.76]}, "list_of_orders": [{"order": "the ground state's order (spins opposed in none of the Ti1–Ti1 pairs at 2.86 Å, all of the Ti2–Ti2 pairs at 3.79 Å, all of the Ti1–Ti2 pairs at 3.81 Å and all of the Ti1–Ti1 pairs at 7.70 Å)", "energy_meV_per_magnetic_atom": -2.3}, {"order": "spins opposed in none of the Ti1–Ti1 pairs at 2.86 Å, none of the Ti2–Ti2 pairs at 3.79 Å, all of the Ti1–Ti2 pairs at 3.81 Å and all of the Ti1–Ti1 pairs at 7.70 Å", "energy_meV_per_magnetic_atom": -1.2}, {"order": "spins opposed in none of the Ti1–Ti1 pairs at 2.86 Å, all of the Ti2–Ti2 pairs at 3.79 Å, none of the Ti1–Ti2 pairs at 3.81 Å and all of the Ti1–Ti1 pairs at 7.70 Å", "energy_meV_per_magnetic_atom": -0.7}, {"order": "spins opposed in none of the Ti1–Ti1 pairs at 2.86 Å, none of the Ti2–Ti2 pairs at 3.79 Å, all of the Ti1–Ti2 pairs at 3.81 Å and none of the Ti1–Ti1 pairs at 7.70 Å", "energy_meV_per_magnetic_atom": 0}, {"order": "spins opposed in all of the Ti1–Ti1 pairs at 2.86 Å, none of the Ti2–Ti2 pairs at 3.79 Å, none of the Ti1–Ti2 pairs at 3.81 Å and none of the Ti1–Ti1 pairs at 7.70 Å (0.3 μB on Ti)", "energy_meV_per_magnetic_atom": 89}]}, "structure": {"cell": {"a": 2.861, "c": 19.112}, "sites": [["Mg", "1a", 0, 0, 0], ["Ti", "2g", 0, 0, 0.2015], ["Ti", "2g", 0, 0, 0.4008], ["Zn", "1d", 0.5, 0.5, 0.5], ["Zn", "2h", 0.5, 0.5, 0.1032], ["Zn", "2h", 0.5, 0.5, 0.3011]], "relaxed_in": "r²SCAN", "starting_structure": "a calculated one from the Alexandria database"}, "ground_state": {"method": "r²SCAN", "program": "dft", "energy_above_hull_meV_per_atom": 22}, "notes_on_the_results": {"notes": ["By their coarse meshes of k-points, the list's energies can be several meV off.", "The crystal's relaxation moved far from the starting structure.", "The magnetic order is undecided, since the lowest states are too close to rank with confidence. One of them has a net moment of 1.8 μB per formula unit, and the values are for another. Spins are parallel out to 2.86 Å, and opposed in all of the Ti2–Ti2 pairs at 3.79 Å and in all of the Ti1–Ti2 pairs at 3.81 Å. The spins form alternating (001) layers, 3.8 to 7.7 Å apart.", "This is the lowest state found from 33 collinear starts. The list's distances and energies, per Ti, are from rougher runs with fewer k-points, on the structure relaxed from parallel spins. With the full k-points, and relaxed only where that promised a gain, this state lies 1.5 meV per Ti below the state that parallel spins led to. Relaxing this order promised next to no gain, so its structure is the one to which the parallel start relaxed. Some spins of a parallel start turned over by themselves, so there is no relaxed parallel state to compare with. The list leaves out further states, from +0.2 up."]}}